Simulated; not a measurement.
{"formula": "OsSi", "space_group": "P2_13", "property": "Raman spectrum", "method": {"name": "harmonic modes at Γ, from force constants, Born charges and Raman tensors by perturbation theory in r²SCAN, with Placzek's formula for a powder's areas at 532 nm and 300 K, off resonance", "program": "The DFT code, with our own scripts for the modes, their symmetries and their areas", "known_error": "In our tests on 40 insulators, half of 110 measured Raman lines were met within 1.4%, and nine in ten within 7%."}, "notes": ["Strongest means of largest area. Widths aren't calculated, and a narrow line may stand taller.", "Only a few kinds of bond are examined in naming a mode's motion, so it may also stretch others.", "Stability away from Γ wasn't calculated.", "The values leave out spin–orbit coupling.", "The remaining notes are on the crystal's structure and ground state.", "In an intermetallic compound, boride, carbide or silicide of a transition metal, the gap in r²SCAN can be too wide as well as too narrow.", "With spin–orbit coupling a gap in r²SCAN is usually too narrow, so it needn't be nearer the real one than the gap without."], "caution": "Some of these results are doubtful; see the notes after them.", "structure": {"cell": {"a": 4.758}, "sites": [["Os", "4a", 0.1264, 0.1264, 0.1264], ["Si", "4a", 0.4145, 0.4145, 0.4145]], "relaxed_in": "r²SCAN", "starting_structure": "a measured one from the Crystallography Open Database"}, "values": {"lines_allowed_by_symmetry": 9, "strongest_line_cm-1": null, "strongest_line_percent_of_area": null, "strongest_line_efficiency_1e-9_per_cm_per_sr": null, "total_efficiency_1e-9_per_cm_per_sr": null, "lines": [{"frequency_cm-1": 125, "symmetry": "A", "area_percent_of_strongest": null, "kinetic_energy_and_motion": "Os 99%"}, {"frequency_cm-1": 135, "symmetry": "E", "area_percent_of_strongest": null, "kinetic_energy_and_motion": "Os 87%"}, {"frequency_cm-1": 160, "symmetry": "T", "area_percent_of_strongest": null, "kinetic_energy_and_motion": "Os 90%"}, {"frequency_cm-1": 214, "symmetry": "T", "area_percent_of_strongest": null, "kinetic_energy_and_motion": "Os 97%"}, {"frequency_cm-1": 305, "symmetry": "E", "area_percent_of_strongest": null, "kinetic_energy_and_motion": "Si 87%; stretches Os–Si"}, {"frequency_cm-1": 306, "symmetry": "T", "area_percent_of_strongest": null, "kinetic_energy_and_motion": "Si 84%, Os 16%; stretches Os–Si"}, {"frequency_cm-1": 328, "symmetry": "T", "area_percent_of_strongest": null, "kinetic_energy_and_motion": "Si 96%; stretches Os–Si"}, {"frequency_cm-1": 446, "symmetry": "A", "area_percent_of_strongest": null, "kinetic_energy_and_motion": "Si 99%; stretches Os–Si"}, {"frequency_cm-1": 478, "symmetry": "T", "area_percent_of_strongest": null, "kinetic_energy_and_motion": "Si 95%; stretches Os–Si"}], "optical_modes_by_where_symmetry_allows_them": {"Raman": "2A + 2E", "Raman and infrared": "5T"}, "mean_electronic_permittivity": 20.99}, "ground_state": {"method": "r²SCAN", "program": "dft", "energy_above_hull_meV_per_atom": 0, "magnetic_order": "none"}, "notes_on_the_results": {"notes": ["In r²SCAN the least direct gap is only 0.67 eV, under our limit of 0.7 eV, below which a response of third order depends strongly on the gap, and may not be converged. So the lines' areas are unsettled, and nothing that rests on them counts as a value.", "By the unsettled areas, the line of largest area, at 125 cm⁻¹ and of symmetry A, has an efficiency of 43089 × 10⁻⁹ per cm and steradian, and 70% of the area of all the transverse lines. Together, they have 61238 × 10⁻⁹ per cm and steradian.", "In the vibration at 125 cm⁻¹, with the largest move of an atom taken as 0.1 Å, the first-order changes of length include −0.08 to +0.09 Å for Os–Si (2.37 to 2.77 Å long, and changing most at 2.77).", "With a least direct gap of only 0.67 eV in r²SCAN, the Raman strengths are rough, and in our test a gap of 1.2 eV gave ZnO the wrong strongest line. They grow fast as a gap narrows, so any error in the gap shows in them, and a laser of 2.33 eV that is near the real gap, or above it, gives other strengths, by resonance.", "Polar modes are given at their transverse frequencies, with only the Raman area that is scattered within about 15 cm⁻¹ of those. Their longitudinal and oblique waves scatter at other frequencies, up to 506 cm⁻¹, and are left out of the lines, the total and the shares."]}, "run_times": {"this_property": ["r²SCAN DFPT Γ-point phonons, permittivity and Born charges with their ground state (8 atoms, 432 k-points, further k-points of its own for the field's response): 28 s on 16 vCPUs (AMD EPYC).", "r²SCAN DFPT Raman tensors and χ⁽²⁾ with their ground state (8 atoms, 5×5×5 k-mesh, 11×11×11 k-mesh for the density and further k-points of its own for the field's response): 2.3 min on 16 vCPUs (Intel Xeon).", "Together these used 44 vCPU-minutes."]}}